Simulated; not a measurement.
{"material": "amorphous B₆₁Si₂₈Zr₁₁ oxide", "family": "silicate glasses and oxynitrides", "design": {"base": "B", "second": "Si", "second_percent": 28, "third": "Zr", "third_percent": 11, "fourth": null, "fourth_percent": 0, "nitrogen": 0}, "nominal_atomic_percent": {"B": 22.63, "O": 62.89, "Si": 10.39, "Zr": 4.08}, "method": "The learned potential PET-MAD-S 1.6 cooled 6 melts of about 98 atoms (starting temperature 3700 to 4400 K) at 100 to 120 K/ps, with its pressure corrected to DFT's, to 45% of their starting temperature, and then to 300 K in a few ps. r²SCAN+rVV10 then relaxed each glass's atoms and volume at 0 K. Springs kept the hot anions from pairing. So fast a quench leaves more disorder than a real glass has, and the composition may really crystallise or unmix. VASP then calculated the cells in r²SCAN+rVV10 at one k-point, without spin. A cell counts as relaxed if no force is over 0.15 eV/Å. A learned potential proposes how the ions follow a strain or a field, and directions in which it slides are pinned. That can leave one cell's modulus a fifth too high. The moduli are Voigt's averages, an upper bound. Neighbours are counted within 1.32 times the cation's usual distance to its three nearest anions, and their means are over the cations. The mean bond length averages each kind of bond's median. The formation energy is from the elements' crystals and molecules, whose runs had their own cutoff and k-meshes, with no correction. The electrons' responses are plain r²SCAN's. The spectrum is of independent electrons on a finer mesh, with the empty bands raised by HSE06's shift. Tauc's line is fitted where α is 30,000 to 200,000 per cm, and no gap is given where it ends well below the cells' lowest transitions. The index is at 633 nm, from ε∞ in a finite field, with that spectrum's dispersion.", "check_against_measurements": {"summary": "Against measurements on dense films and bulk glasses of oxides and oxynitrides, this method's mean error, and its root-mean-square error in a change, were: density 1% low and 5% (45 cases); Young's modulus 18% low and 21% (29 cases); index 1% high and 3% (34 cases); dielectric constant κ 3% low and 37% (76 cases); Tauc gap 13% low and 23% (31 cases, and 1 with no value). Over amorphous materials of all sorts, they were 1% high and 2% for 50 bond lengths, and 1% high and 13% for 53 coordination numbers. No formation energy or thermal conductivity was compared.", "properties": {"density": {"bar": "met", "least_change_taken_as_resolved": "12%"}, "Young's modulus": {"bar": "missed, with an error in a change of 21% (23% among films), against a bar of 11% and 64% for predicting no change", "least_change_taken_as_resolved": "26%"}, "refractive index": {"bar": "missed, with an error in a change of 4.1% among films, against a bar of 3.5% and 19% for predicting no change", "least_change_taken_as_resolved": "7%"}, "dielectric constant κ": {"bar": "missed, with an error in a change of 37% (45% among films), against a bar of 15% and 90% for predicting no change", "least_change_taken_as_resolved": "57%"}, "Tauc gap": {"bar": "missed, with an error in a change of 23%, against a bar of 9% and 39% for predicting no change", "least_change_taken_as_resolved": "26%"}, "mean bond length": {"bar": "missed, with an error in a change of 2.7% among films, against a bar of 2% and 22% for predicting no change", "least_change_taken_as_resolved": "4%"}, "mean coordination number": {"bar": "missed, with an error in a change of 13% (15% among films), against a bar of 10% and 69% for predicting no change", "least_change_taken_as_resolved": "17%"}}}, "density_g_per_cm3": {"mean": 2.383, "standard_error": 0.024, "cells": 6}, "youngs_modulus_gpa": {"mean": 39.422, "standard_error": 2.405, "cells": 6}, "refractive_index": {"mean": 1.546, "standard_error": 0.009, "cells": 4}, "static_dielectric_constant": {"mean": 4.625, "standard_error": 0.149, "cells": 4}, "tauc_gap_ev": {"mean": 6.119, "standard_error": 0.167, "cells": 4}, "mean_coordination": {"mean": 3.594, "standard_error": 0.012, "cells": 6}, "mean_bond_length_angstrom": {"mean": 1.566, "standard_error": 0.006, "cells": 6}, "formation_energy_ev_per_atom": {"mean": -2.774, "standard_error": 0.002, "cells": 6}, "reuss_lower_bound_on_youngs_modulus_gpa": 30.108, "neighbours": {"B": {"O": {"number": 3.023, "median_distance_angstrom": 1.367}}, "O": {"B": {"number": 1.084, "median_distance_angstrom": 1.367}, "Si": {"number": 0.663, "median_distance_angstrom": 1.619}, "Zr": {"number": 0.372, "median_distance_angstrom": 2.047}}, "Si": {"O": {"number": 4.0, "median_distance_angstrom": 1.619}}, "Zr": {"O": {"number": 5.708, "median_distance_angstrom": 2.047}}}, "spectrum": {"note": "Near and below the gap it includes the defect states that so fast a quench leaves.", "photon_energy_ev": [5.1, 5.6, 6.1, 6.6, 7.1, 7.6, 8.1, 8.6, 9.1], "epsilon_2": [0.0, 0.0, 0.015, 0.126, 0.4, 0.757, 1.028, 1.047, 1.174]}, "notes_on_the_results": {"remarks": ["HSE06's highest filled and lowest empty levels at Γ, which may be a defect's, lie 6.34, 6.62, 5.39, 6.02 eV apart in the cells. It puts the six levels on each side of the gap 1.26 eV further apart, on average, than r²SCAN does.", "Tauc's line is fitted to the cells' mean r²SCAN spectrum of independent electrons, raised by that much, where α is 30,000 to 200,000 cm⁻¹. α first reaches 10,000 cm⁻¹ at 6.50 eV and 100,000 cm⁻¹ at 7.20 eV.", "The cells' own indices are 1.533, 1.543, 1.570, 1.537, and those cells' mean density is 2.369 g/cm³."]}, "run_times": ["melt and quench on the learned potential PET-MAD-S 1.6 (with VASP's single points, to correct its pressure), 6 runs (97 to 100 atoms): 2,777 to 9,282 s each on 4 vCPUs (AMD EPYC, Intel Xeon).", "r²SCAN+rVV10 relaxation in VASP, 6 runs (97 to 100 atoms): 310 to 1,160 s each on 16 vCPUs (AMD EPYC, Intel Xeon).", "r²SCAN response to a field in VASP, 4 runs (97 atoms): 734 to 1,987 s each on 16 vCPUs (AMD EPYC, Intel Xeon).", "r²SCAN+rVV10 force constants in VASP, 4 runs (97 atoms): 529 to 719 s each on 16 vCPUs (AMD EPYC, Intel Xeon).", "r²SCAN+rVV10 elastic constants in VASP, 6 runs (97 to 100 atoms): 715 to 1,274 s each on 16 vCPUs (AMD EPYC, Intel Xeon).", "HSE06 levels in VASP, 4 runs (97 atoms): 107 to 166 s each on 16 vCPUs (AMD EPYC).", "r²SCAN optical spectrum in VASP, 4 runs (97 atoms): 423 to 662 s each on 16 vCPUs (AMD EPYC).", "r²SCAN response to a field in VASP (again, by damped steps, as the Born charges had missed their sum rule), 2 runs (97 atoms): 1,566 to 1,665 s each on 16 vCPUs (AMD EPYC)."]}